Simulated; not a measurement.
{"formula": "SrRhSbO6", "space_group": "P312", "property": "magnetocrystalline anisotropy and orbital moments", "method": {"name": "r²SCAN with spin–orbit coupling, in the projected form, by second variation, and then self-consistently", "program": "dft", "known_error": "Our tests hardly cover such a crystal, and so don't give its error. r²SCAN has no unique form for spins that can tilt. On 60 random magnets with small cells, in the DFT code but with older PAW data and coarser k-meshes, the spin–orbit part in its multicollinear form, which we trust less, differed from the projected form's by a median of 21%, and had the other sign for 6."}, "notes": ["With 4d and 5d ions we have set three insulators against measurements, whose sizes are uncertain by a factor of two or three. For SrRu₂O₆ and NaOsO₃ r²SCAN gave the measured easy axis, but a smaller size, by up to about five times, or fifteen with canting left out. For (NH₄)₂ReF₆, with rubidium standing in for its ammonium, it gave about twice the size that a powder's susceptibility suggests, and the other sign.", "The anisotropy is for 0 K, and includes the dipolar energy. We haven't tested the orbital moments against measurements.", "The remaining notes are on the crystal's structure and ground state.", "The ground state's two gaps alone don't show whether spin–orbit coupling has inverted the bands.", "The magnetic orders were compared without spin–orbit coupling, which is strong on Rh, and can change which is lowest.", "r²SCAN can choose the wrong magnetic order, or give one to a crystal that really has none."], "caution": "The crystal's structure or ground state is in some doubt; see the notes after the results.", "values": {"anisotropy_constant_MJ_per_m3": -6.83, "anisotropy_energy_meV_per_magnetic_atom": -5.5, "easy_plane_at_right_angles_to": "c", "direction_is_clear_of_the_known_error": null, "orbital_moments_μB": {"spins along c": {"Rh": 0.028, "O": 0.005}, "spins along [1 −1 0]": {"Rh": 0.097, "O": 0.008}}}, "structure": {"cell": {"a": 5.234, "c": 5.391}, "sites": [["Sr", "1a", 0, 0, 0], ["Rh", "1d", "1/3", "2/3", 0.5], ["Sb", "1f", "2/3", "1/3", 0.5], ["O", "6l", 0.0049, 0.3805, 0.2962]], "relaxed_in": "r²SCAN", "starting_structure": "a calculated one from the Alexandria database"}, "ground_state": {"method": "r²SCAN", "program": "dft", "energy_above_hull_meV_per_atom": 82, "magnetic_order": "antiferromagnetic"}, "notes_on_the_results": {"notes": ["In the calculated order, spins are parallel out to 5.23 Å, and opposed in all of the Rh–Rh pairs at 5.39 Å and in all at 7.51 Å. The real crystal's pattern can be another.", "These values may be far off, even in sign, since it is an insulator whose Rh has 3 of one spin's d orbitals, and 1 of the other's, over 80% full. If its 4d or 5d ion has four d electrons, as its orbitals' occupations suggest, spin–orbit coupling may really cancel the moment.", "Spin–orbit coupling is added to the collinear state by second variation, and then self-consistently. In r²SCAN the spin moments within atomic spheres are Rh ±0.91, O ±0.13 μB. Without spin–orbit coupling, and on a rough k-mesh, the gap is about 0.3 eV. With the coupling, the narrowest in the self-consistent runs is 0.15 eV.", "The spins come out lying in the plane at right angles to c. Along c they cost 5.45 meV per magnetic atom more, so K = −6.83 MJ/m³, to within about 0.10 from the k-points and their smearing.", "In meV per magnetic atom, the energy along [1 −1 0] less that along c is made of −5.46 from spin–orbit coupling in second variation, +0.02 from making it self-consistent and −0.01 from the dipolar fields between the atoms (without a sample's shape). Half the change in each element's spin–orbit energy is Sr +0.06, Rh −5.92, Sb +0.06, O −0.05. That splits what two elements cause together equally between them, and would add up to the first part if second order were exact.", "Orbital moments are means over a site's atoms, projected on orthogonalised (Löwdin) atomic orbitals, in second variation, and positive where parallel to the atom's spin.", "The dipolar part is summed over the spin density of the run without spin–orbit coupling. It leaves out each atom's field on itself, taking an atom to be all the points that lie nearest to it.", "In its projected form, r²SCAN sees the spin density only along the direction that is being tested, so a tilt of the spins away from that direction has no exchange field.", "The finest k-mesh has 600 points, with a smearing of 0.05 eV. The directions are compared by their free energies at that smearing. The PAW data and the cutoff, of 594 eV, are the defaults of the DFT code.", "The remaining notes are on the crystal's structure and ground state.", "Without a U, the gap in r²SCAN of a compound with moments on an open d shell can be several times too narrow."]}, "run_times": {"this_property": ["r²SCAN single point (18 atoms, 75 k-points, spin-polarised): 13 s on 16 vCPUs (Intel Xeon).", "NumPy and SciPy, dipolar sum over the spin density: 7 s on 16 vCPUs (Intel Xeon).", "r²SCAN single point with force-theorem magnetic anisotropy, continued from the converged state (18 atoms, 75 k-points, 600-point k-mesh for the non-self-consistent bands, spin-polarised): 1.9 min on 16 vCPUs (Intel Xeon).", "r²SCAN+SOC single point, 2 runs (18 atoms, 600 k-points, non-collinear): 2.1 to 4.7 min each on 16 vCPUs (Intel Xeon).", "Together these used 2.4 vCPU-hours."]}}